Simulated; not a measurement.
{"formula": "KTcF6", "space_group": "Fm-3m", "property": "magnetocrystalline anisotropy and orbital moments", "method": {"name": "r²SCAN with spin–orbit coupling", "program": "dft", "known_error": "Our tests hardly cover such a crystal, and so don't give its error."}, "notes": ["These values belong to the calculated collinear order, which may well not be the real one, and another order would have others.", "With 4d and 5d ions we have set three insulators against measurements, whose sizes are uncertain by a factor of two or three. For SrRu₂O₆ and NaOsO₃ r²SCAN gave the measured easy axis, but a smaller size, by up to about five times, or fifteen with canting left out. For (NH₄)₂ReF₆, with rubidium standing in for its ammonium, it gave about twice the size that a powder's susceptibility suggests, and the other sign.", "The finest k-mesh has 320 points, with a smearing of 0.05 eV.", "The anisotropy is for 0 K, and includes the dipolar energy.", "The remaining notes are on the crystal's structure and ground state.", "r²SCAN can choose the wrong magnetic order, or give one to a crystal that really has none."], "caution": "Some of these results are doubtful; see the notes after them.", "structure": {"cell": {"a": 9.028}, "sites": [["K", "4a", 0, 0, 0], ["Tc", "4b", 0.5, 0.5, 0.5], ["F", "24e", 0.2923, 0, 0]], "relaxed_in": "r²SCAN", "starting_structure": "a calculated one from the Open Quantum Materials Database"}, "values": {"anisotropy_constant_MJ_per_m3": -5.35, "anisotropy_energy_meV_per_magnetic_atom": -6.1, "easy_plane_at_right_angles_to": "[1 −1 −1]", "direction_is_clear_of_the_known_error": null, "spin_magnetisation_T": 0.13}, "ground_state": {"method": "r²SCAN", "program": "dft", "energy_above_hull_meV_per_atom": 25, "magnetic_order": "ferromagnetic", "kind_of_order_is_decided_in_this_method": false}, "notes_on_the_results": {"notes": ["These values may be far off, even in sign, since it is an insulator whose Tc has 2 of one spin's d orbitals, and none of the other's, over 80% full.", "The anisotropy is from self-consistent runs with spin–orbit coupling, since second variation fails for it. In r²SCAN, without the coupling, the spin moments within atomic spheres are Tc 1.10, F 0.05 μB. Without spin–orbit coupling, and on a rough k-mesh, the gap is about 0.4 eV. With the coupling, the narrowest in the self-consistent runs is 0.37 eV.", "The spins come out lying in the plane at right angles to [1 −1 −1]. Along [1 −1 −1] they cost 6.14 meV per magnetic atom more, so K = −5.35 MJ/m³. The order has less symmetry than the crystal, and these directions are for one of its domains.", "No orbital moments are given, since they come from second variation, which fails for this crystal.", "The anisotropy field 2|K|/M would be 106.0 T, but no field, magnetic hardness or energy product is given as a value where μ₀M is under 0.2 T.", "The remaining notes are on the crystal's structure and ground state.", "The crystal lies 25 meV per atom above another structure of this formula, one from our own calculations in space group R-3.", "The magnetic order is undecided, since the lowest states are too close to rank with confidence.", "A distortion to a lower symmetry strains the crystal by up to 1.2% and shifts atoms by up to 0.01 Å, which is averaged out in the structure that is given.", "Without a U, the gap in r²SCAN of a compound with moments on an open d shell can be several times too narrow."]}, "run_times": {"this_property": ["r²SCAN single point with force-theorem magnetic anisotropy, stopped by an error (8 atoms, 108 k-points, spin-polarised): 12 s on 16 vCPUs (Intel Xeon).", "r²SCAN single point (8 atoms, 108 k-points, spin-polarised): 22 s on 4 vCPUs (Intel Xeon).", "pymatgen, Ewald sums of magnetic dipoles: 1 s on 4 vCPUs (AMD EPYC).", "r²SCAN+SOC single point, 2 runs (8 atoms, 108 k-points): 61 s to 2.2 min each on 4 vCPUs (Intel Xeon).", "r²SCAN+SOC single point, 2 runs (8 atoms, 320 k-points): 37 to 68 s each on 16 vCPUs (Intel Xeon).", "Together these used 46 vCPU-minutes."]}}